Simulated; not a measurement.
{"formula": "Ta6Co16Si7", "space_group": "Fm-3m", "property": "phonon-limited electrical resistivity", "method": {"name": "An attempt at harmonic phonons and their coupling to the electrons by linear response in r²SCAN, without spin–orbit coupling, and then at the Boltzmann equation, whose result our own script scales to the converged plasma energy", "program": "dft", "known_error": "In our tests it gave 0.35 to 1.6 times the measured resistivities of 37 compounds, and typically 0.85 times."}, "notes": ["The remaining notes are on the crystal's structure and ground state.", "r²SCAN can give a metal moments that are too large, or that the real one lacks, and can choose the wrong order."], "caution": "Some of these results are doubtful; see the notes after them.", "values": {"resistivity_300K_microohm_cm": null}, "structure": {"cell": {"a": 11.122}, "sites": [["Ta", "24e", 0.2968, 0, 0], ["Co", "32f", 0.1183, 0.1183, 0.1183], ["Co", "32f", 0.3295, 0.3295, 0.3295], ["Si", "4a", 0, 0, 0], ["Si", "24d", 0, 0.25, 0.25]], "relaxed_in": "r²SCAN", "starting_structure": "a calculated one from the Materials Project"}, "ground_state": {"method": "r²SCAN", "program": "dft", "energy_above_hull_meV_per_atom": 0, "magnetic_order": "antiferromagnetic", "kind_of_order_is_decided_in_this_method": false}, "notes_on_the_results": {"notes": ["No value is given. The ground state has moments, which a run in PBEsol didn't keep, and this calculation is of the crystal without them.", "It is a semimetal or a poor metal, with a plasma energy of 1.3 eV in r²SCAN, whose few carriers depend too much on the functional and the mesh. The run's numbers follow all the same. They may be far off.", "The DFT code relaxed the crystal again in r²SCAN, where its volume is 1.5% smaller. Linear response gave its harmonic phonons and their coupling to the electrons, on a mesh that stands for a supercell 11 Å wide. The electrons' smearing of 0.4 eV, with which the phonons were calculated, can hide a weak charge-density wave. For the sums over the Fermi surface, the phonons and their coupling were interpolated onto a much denser mesh.", "By the Boltzmann equation, phonons give a perfect crystal 211 μΩ cm at 300 K.", "Carriers, in r²SCAN: a plasma energy of 1.30 eV, 1.03 states per eV per atom at the Fermi level, and a root mean square speed of 0.09 × 10⁶ m/s. The density of states is averaged over much less than 0.1 eV, and a mean over that range differs from it.", "Scattering: λ = 0.39, and λ_tr = 0.40 with each collision counted by how much it turns the current. Half of λ_tr comes from phonons under 24.8 meV. The lifetime, by Drude's formula, is 13.8 fs.", "In μΩ cm, the resistivity is 1207 λ_tr over the square of the plasma energy in eV, times 0.91 for how fully 300 K excites the phonons, and times 0.80 for the rest: the current favours the states that scatter least, and the bands change within kT of the Fermi level. With only the temperature and the phonons' excitation changed, as in Ziman's formula, it rises by 0.394% per K at 300 K, and falls to 21.5 μΩ cm at 77 K, where that formula errs high. Half of the resistivity at 77 K comes from phonons under 21.5 meV.", "The mean free path, weighted by the current, is 2.03 nm. That is so short that a real crystal's resistivity would begin to saturate, below this value. A square wire 8 nm wide along an edge of the cubic cell would have 254 μΩ cm, if its walls scatter every electron diffusely. Wires in other directions may differ: in our two tests on cubic metals, they gave up to 7% more in NiAl, and about twice as much in ReO₃.", "By Drude's formula, the resistivity is scaled from the plasma energy on the Fermi surface's mesh to the converged one. The mean free path isn't scaled, and its change with the mesh isn't given. With an eighth of the points on the mesh for the Fermi surface, the resistivity comes out within 1%, and the wire's differs by under 1%. The density of states on the mesh for the Fermi surface is 8% above the converged one, so λ is probably about as much too high. The figure that is given for the states at the Fermi level is the converged one, and not the mesh's. The phonons' own mesh wasn't refined. At q = (0.5, 0.5, 0.5) in the reciprocal axes of the cell that is given, where a distortion would double the primitive cell, the phonons are merely interpolated, so an instability there could be missed.", "The Fermi level lies on a narrow peak, where the density of states is 41% above its mean over about 0.2 eV either way. The smeared phonons don't feel that peak, and scattering would wash it out, so λ may be too high. Spin fluctuations are left out, and if they are strong here they would add to the resistivity. Spin–orbit coupling is left out, which may matter with Ta.", "The remaining notes are on the crystal's structure and ground state.", "The magnetic order is undecided, since the lowest states are too close to rank with confidence."]}, "run_times": {"this_property": ["r²SCAN single point (29 atoms, 3×3×3 k-mesh): 18 s on 4 vCPUs (Intel Xeon).", "r²SCAN single point (29 atoms, 7×7×7 k-mesh): 9 s on 16 vCPUs (Intel Xeon).", "r²SCAN relaxation (29 atoms, 5×5×5 k-mesh, 6 steps): 9 s on 16 vCPUs (AMD EPYC).", "r²SCAN DFPT electron–phonon coupling with its ground state, Boltzmann resistivity and Eliashberg equations (29 atoms, 108 k-points, 4-point q-mesh, 2,048-point fine k- and q-mesh): 2.1 h on 60 vCPUs (Intel Xeon).", "Together these used 125 vCPU-hours."]}}